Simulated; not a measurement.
{"step": "Mo(PhEt)2* + O* → Mo(PhEt)* + cyclo[C(CH2CH3)(O)CHCHCHCHCH]*", "covered_by": "O*, 16 in the cell, or 9.1 a nm²", "abbreviations": {"PhEt": "ethylbenzene, C8H10"}, "face": "Mo(110)", "about": "Part of a network of reactions for the thermal atomic layer deposition of Mo on itself. The slab was cut from the crystal at rev-vdW-DF2's lattice (a = 3.149 Å), and is 6.7 Å thick, with its lowest 50% of atoms held. In rev-vdW-DF2's tests of this slab with Cl, CO and an adatom, a finer k-mesh than the energies' moved an energy of adsorption by up to 0.03 eV (1.5%), a wider cell (where the site was the same) by 0.02 eV (0.8%), and more held layers by 0.02 eV (0.9%), where the percentages are of those energies' mean size. ", "method": "Plane-wave PAW DFT in our DFT code. rev-vdW-DF2 made the structures and vibrations, from starts that learned potentials proposed, and r²SCAN+rVV10, optB88-vdW and RPBE are single points on those structures. optB88-vdW is close kin to rev-vdW-DF2, so their agreement shows little. RPBE has no dispersion, so it binds large fragments too weakly, to the slab and to each other. A star marks what is adsorbed. Energies are electronic, with no zero-point energy unless they say so. PET-MAD ran with D3 dispersion. The slab is Mo100, with its lowest 50 atoms held, in a cell of 1.75 nm² by 30 Å, with a dipole correction. Its k-mesh is 2×2 shifted for structures and 3×3 for energies, which are extrapolated from a Gaussian smearing of 0.2 eV. Each energy had a search for lower electronic states. rev-vdW-DF2's also tested for a magnet, and the other methods have spin only where it found one. In a bond or a structure the slab's atoms are marked (s) and the layer's (l), and z is from the slab's highest atom under the layer alone. Atoms count as bonded within 1.22 times the sum of their covalent radii plus 0.1 Å, and hollows of different stacking aren't told apart. Wavenumbers are with the slab held still, so by the reduced mass the stretch of a bond to one of its atoms is too low, by up to about half where that atom is much the lighter. The layer is held still too, so the stretch of a heavy atom's bond to one of its light atoms can be several times too low. The layer's copies are spectators, and whatever the equation names is added to them. Every structure has that same count, which stay whole on the slab but are arranged anew, and its energy is taken against the layer alone, as its own search arranged it, which needn't be the lowest way. What is added can squeeze the spectators into the rest of a small cell, which can cost more than on a wide face at this coverage. Only a metal atom that is added, bare or in a complex, may bond to spectators, and not if one of its ligands is their like. Any other bond to one counts as another species, and so as another step. Whether such a layer would form, or last at a process's temperature, isn't tested here. Each reactant and product is at its lowest found, in a cell of its own with the whole layer. But Mo(PhEt)2* was sought by landing the free molecule, so a lower form may lie behind a barrier. A path may pass through such a form, and the values still count from the given one.", "the_layer_alone_in_rev-vdW-DF2": {"copies_by_their_bonds": {"O to 3 Mo": 15, "O to 4 Mo": 1}}, "search": "The learned potential PET-MAD began 64 scans, tried tops in 96 further arrangements of the spectators, and refined the lowest. DFT tried 5 of its lowest paths, and a lower one may exist. Moves between sites, of the spectators too, are taken to be faster than the step.", "known_errors": ["Against 15 barriers of small molecules on Ru, Rh, Ir and NiAl, derived from measurements (three are those of functionals that match molecular beams, one of them RPBE), the mean absolute error was 0.41 eV (46% of the mean size) in rev-vdW-DF2, 0.50 (55%) in r²SCAN+rVV10, 0.35 (39%) in optB88-vdW and 0.16 (18%) in RPBE. On average rev-vdW-DF2 put the 7 from the gas 0.56 eV (77%) too low, the 5 splittings on the surface 0.29 eV (31%) too low and the 3 recombinations 0.28 eV (22%) too high. In rev-vdW-DF2, 29 differences between them of over 0.2 eV (0.87 on average) were 58% off, and 86% had the right sign. So rev-vdW-DF2 missed our pass mark (0.2 eV and 25%, with differences under 50% off and 85% right in sign). RPBE met it. Trends between faces are barely tested. No measured case had a halogen, a precursor or a large ligand, or was on Mo or a silicide.", "In all 26 whole reactions that were checked against tabulated enthalpies (of metal halides, carbonyls and RuO₄), all four methods put the way from the gaseous precursor to the film too far uphill, by a mean 1.6 to 1.9 eV a molecule (47% to 57% of the mean size). Their spread doesn't show this error, and how it's shared among the steps is unknown.", "That check is of clean faces. Among spectators only two values were checked, water's binding among O on Ru and CO's barrier to burning among O on Rh (with 0.44 of a layer, against the measured 0.5), and the mean absolute error was 0.18 eV (20% of the mean size) in rev-vdW-DF2, 0.33 (37%) in r²SCAN+rVV10, 0.18 (21%) in optB88-vdW and 0.27 (30%) in RPBE. These are too few for a pass.", "A lower arrangement may exist. A fragment that is no step's reactant has seldom had such a start.", "Of 161 random states and tops on covered faces, a search twice as long from another seed found one lower by over 0.1 eV for 29 (18%), by 1.12 eV at most, and only a higher one for 25. It found one for 1 of the 2 that had none.", "In 14 random cases with no spin in the narrower cells, VASP's r²SCAN+rVV10 gave the saddles' heights over their two ends within 0.008 eV of this program's on average (1.0% of their mean size), and 0.04 eV at worst."], "outcome": "On the lowest proposed path DFT couldn't converge this step's saddle, so the barrier is only an estimate, which may be too high or too low. The top is no stationary point: DFT relaxed it with its reacting coordinates held where PET-MAD's path was highest, and with springs on any other bond within the adsorbate that was about to part. ", "in_rev-vdW-DF2": {"apart": {"Mo(PhEt)2*": "it lies clear of the slab", "O*": "O to 3 Mo"}, "at_the_top": {"bonds_to_the_slab_Å": {"C28–Mo(s)": [2.67, 2.68], "C30–Mo(s)": [2.19], "C32–Mo(s)": [2.32, 2.47], "C34–Mo(s)": [2.37, 2.52], "C36–Mo(s)": [2.39], "O38–Mo(s)": [1.99, 2.04, 2.04]}, "own_bonds_Å": {"C2–C6": 1.53, "Mo1–C9": 2.22, "C6–C9": 1.51, "Mo1–C10": 2.18, "C9–C10": 1.44, "Mo1–C12": 2.18, "C10–C12": 1.43, "Mo1–C14": 2.21, "C12–C14": 1.43, "Mo1–C16": 2.19, "C14–C16": 1.43, "Mo1–C18": 2.21, "C9–C18": 1.43, "C16–C18": 1.43, "C20–C24": 1.52, "C24–C27": 1.51, "C27–C28": 1.44, "Mo1–C30": 2.35, "C28–C30": 1.46, "Mo1–C32": 2.48, "C30–C32": 1.49, "Mo1–H33": 2.13, "C32–C34": 1.48, "C27–C36": 1.42, "C34–C36": 1.46}, "bader_charge_e": -1.27, "bader_charges_e": {"Mo1": 1.09, "C2": 0.03, "C6": 0.06, "C9": -0.1, "C10": -0.14, "C12": -0.14, "C14": -0.14, "C16": -0.15, "C18": -0.15, "C20": 0.03, "C24": 0.06, "C27": -0.02, "C28": -0.19, "C30": -0.38, "C32": -0.35, "C34": -0.23, "C36": -0.17, "O38": -1.05}, "work_function_eV": {"the_layer_alone": 5.62, "with_it": 4.45}, "wavenumbers_cm-1": "28 33 40 50 71 74 85 103 109 136 144 152 165 180 205 227 257 263 293 340 347 367 386 393 401 417 427 438 441 486 496 511 531 551 566 580 585 614 686 711 740 743 762 784 786 792 813 815 829 835 855 857 861 939 953 958 975 976 981 1000 1040 1053 1059 1061 1080 1107 1119 1120 1134 1166 1240 1241 1249 1257 1259 1291 1305 1316 1329 1361 1368 1372 1373 1392 1394 1407 1422 1432 1438 1443 1449 1452 1455 1469 2615 2729 2870 2900 2943 2949 2956 2989 3008 3009 3019 3033 3041 3043 3077 3087 3089 3096 3105 3113", "to_the_nearest_spectators_Å": ["H8–O(l) 2.36", "H11–O(l) 2.52", "H21–O(l) 2.55"]}}, "notes": ["Mo(PhEt)2* is bound differently on the clean face (C to 1 Mo (×3); C to 3 Mo; C to 2 Mo), so the two faces' values are of unlike states.", "Some of the clean face's values are from a cell of another width.", "The clean face's top is no saddle."], "doubts": ["Some of these results are doubtful; see the notes after them."], "notes_on_the_results": {"doubts": ["Mo(PhEt)2* has no bond to the surface, but a Bader charge of +0.66 e in rev-vdW-DF2. The energy of such a transfer of charge depends on the cell's area, and these functionals tend to overstate it."]}, "run_times": ["a search for a fragment's layers with the learned potential PET-MAD (137 atoms): 3,365 s on 16 vCPUs (AMD EPYC).", "anneals by molecular dynamics, and relaxations with a learned potential, and not DFT (116 atoms): 121 s on one shared H100.", "relaxations with a learned potential, and not DFT (116 atoms): 2 s on one shared H100.", "rev-vdW-DF2 relaxation of a slab in our DFT code, 4 runs (116 atoms): 97 to 156 s each on 16 vCPUs (AMD EPYC).", "rev-vdW-DF2 single point on a slab in our DFT code, with a search for lower electronic states, 2 runs (116 atoms): 86 to 389 s each on 16 vCPUs (AMD EPYC).", "a search for a fragment's poses with the learned potential PET-MAD (137 atoms): 719 s on 16 vCPUs (AMD EPYC).", "a search for a step's saddles with the learned potential PET-MAD, 2 runs (138 to 154 atoms): 8,432 to 9,858 s each on 16 vCPUs (AMD EPYC, Intel Xeon).", "a search for a fragment's poses among spectators with the learned potential PET-MAD (153 atoms): 759 s on 16 vCPUs (AMD EPYC).", "rev-vdW-DF2 search for a saddle and its ends in our DFT code, with the learned potential PET-MAD choosing the steps (154 atoms): 37,578 s on 16 vCPUs (Intel Xeon).", "a run of our DFT code that needed more memory, 2 runs (116 to 154 atoms): 157 to 276 s each on 16 vCPUs (AMD EPYC).", "rev-vdW-DF2 single point on a slab in our DFT code, with a search for lower electronic states, 2 runs (116 to 154 atoms): 467 to 962 s each on 32 vCPUs (AMD EPYC).", "r²SCAN+rVV10 single point on a slab in our DFT code, with a search for lower electronic states, 2 runs (116 to 154 atoms): 459 to 517 s each on 16 vCPUs (AMD EPYC).", "optB88-vdW single point on a slab in our DFT code, with a search for lower electronic states, 2 runs (116 to 154 atoms): 151 to 222 s each on 16 vCPUs (AMD EPYC).", "RPBE single point on a slab in our DFT code, with a search for lower electronic states, 2 runs (116 to 154 atoms): 126 to 232 s each on 16 vCPUs (AMD EPYC, Intel Xeon).", "rev-vdW-DF2 force constants of an adsorbate by finite differences in our DFT code, 7 runs (154 atoms): 1,381 to 3,918 s each on 16 vCPUs (AMD EPYC, Intel Xeon)."]}